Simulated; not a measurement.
{"formula": "TiNiBi", "space_group": "Pmma", "property": "orbital make-up of the electronic states", "method": {"name": "r²SCAN+rVV10, with Löwdin's projections of the states", "program": "our DFT code", "known_error": "In our tests on 61 crystals, our DFT code and VASP agreed within 0.05 eV on a centre and 1 point on a share nine times in ten, but another choice of orbitals often changes a share by 10 to 60% of itself, and typically moves a centre by 0.1 eV, or by 0.3 for an early metal's d and 0.7 for a metal's p."}, "notes": ["Our DFT code projects the states on free atoms' orbitals, made orthogonal by Löwdin's method, and our own script averages over energy, so counts and shares are approximate.", "A shell's centre is the mean energy of the middle 80% of its filled states, over all its element's atoms, and its marks are the means around their 10% and 90% points. Its count includes its share of the bonds, so a formally empty shell has one too.", "Energies are from the Fermi level, and states are counted down to −12 eV, or −17 for Ti 3d, Bi 6s and Bi 6p. A shell may have gaps between its marks, so its centre is a mean and needn't be a level. Weight in a distant band can pull a mark far out, and the centre too.", "Densities of states are of both spins, and are converged to about 5%, except beside narrow peaks and in dips. Those at the Fermi level are averaged over about 0.1 eV, so beside a steep edge they take in its tail.", "The rest of the states lies in shells that aren't named, such as most elements' outer s, or in no orbital, as between the atoms. Most metals' empty p shells aren't projected on, so their neighbours' counts and shares take in part of that weight.", "These states are calculated without spin–orbit coupling, which would split Bi 6p."], "values": {"filled_shells": {"Ti 3d": {"electrons_per_atom": 2.9, "centre_eV": -2.12, "lower_mark_eV": -4.3, "upper_mark_eV": -0.3}, "Ni 3d": {"electrons_per_atom": 8.8, "centre_eV": -2.55, "lower_mark_eV": -3.8, "upper_mark_eV": -1.2}, "Bi 6s": {"electrons_per_atom": 1.8, "centre_eV": -10.86, "lower_mark_eV": -12.4, "upper_mark_eV": -5.6}, "Bi 6p": {"electrons_per_atom": 3.4, "centre_eV": -2.78, "lower_mark_eV": -6.0, "upper_mark_eV": -0.7}}, "states_at_the_fermi_level_per_eV_per_atom": 0.57, "mean_states_per_eV_per_atom_in_ranges_from_the_fermi_level": {"−1.5 to 0 eV": 0.85, "−0.3 to 0 eV": 0.62, "0 to 0.3 eV": 0.61, "0 to 1.5 eV": 0.93}, "shares_at_the_fermi_level_percent": {"Ti 3d": 46, "Bi 6p": 23, "Ni 3d": 19, "Bi 6s": 2, "the rest": 10}, "states_at_the_fermi_level_per_eV_per_atom_of_its_element": {"Ti 3d": 0.79, "Ni 3d": 0.32, "Bi 6s": 0.033, "Bi 6p": 0.4}}, "structure": {"cell": {"a": 3.868, "b": 3.11, "c": 9.953}, "sites": [["Ti", "2e", 0.25, 0, 0.1318], ["Ni", "2f", 0.25, 0.5, 0.9308], ["Bi", "2f", 0.25, 0.5, 0.665]], "relaxed_in": "r²SCAN+rVV10", "starting_structure": "a calculated one from the Alexandria database"}, "ground_state": {"method": "r²SCAN+rVV10", "program": "our DFT code", "energy_above_hull_meV_per_atom": 55, "magnetic_order": "none"}, "notes_on_the_results": {"notes": ["Within 1.5 eV of the Fermi level the density of states, per eV and atom and averaged over about 0.1 eV, is highest (1.62) at the upper end of that range. Within 1.5 eV of the Fermi level it is lowest (0.56) at +0.05 eV."]}, "run_times": {"this_property": ["Our DFT code, r²SCAN+rVV10 single point with density of states (6 atoms, 396 k-points, 2,499-point k-mesh for the density of states): 15 s on 16 vCPUs (AMD EPYC)."]}}